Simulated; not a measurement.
{"formula": "Ba2Mn2OSe2F2", "space_group": "I4/mmm", "property": "electric field gradients and quadrupole couplings", "method": {"name": "r²SCAN", "program": "dft", "known_error": "In our tests on 74 crystals, none a known magnet or with a U, 83 quadrupole couplings lay typically 10% from the measured ones, but small ones can be far off, and in four salts with nearly degenerate d orbitals Fe's Mössbauer splittings were mostly 1.6 to 3 times too large."}, "notes": ["The gradients are for atoms at rest. Vzz is the tensor's principal value of largest size. A coupling is the size of eQVzz/h, for the isotope's tabulated quadrupole moment Q (Stone, IAEA, INDC(NDS)-0833, 2021).", "The gradients are those of the magnetic state, whose order, uneven filling of the orbitals or slight distortion can give a site a gradient or an asymmetry that the structure's symmetry forbids. Where it makes a site's atoms differ, the largest is given. An NQR line leaves out the hyperfine field of that order, which would split it.", "The remaining notes are on the crystal's structure and ground state.", "r²SCAN can choose the wrong magnetic order, or give one to a crystal that really has none."], "caution": "The crystal's structure or ground state is in some doubt; see the notes after the results.", "values": {"sites": {"Ba": {"Vzz_1e21_V_per_m2": 0.39, "asymmetry": 0.0, "isotope": "137Ba", "quadrupole_coupling_size_MHz": 2.22, "highest_NQR_line_MHz": 1.11}, "Mn": {"Vzz_1e21_V_per_m2": -6.79, "asymmetry": 0.12, "Vzz_axis": "at right angles to c (towards a neighbouring O)", "isotope": "55Mn", "quadrupole_coupling_size_MHz": 54.2, "highest_NQR_line_MHz": 16.2}, "O": {"Vzz_1e21_V_per_m2": -4.64, "asymmetry": 0.0, "isotope": "17O", "quadrupole_coupling_size_MHz": 2.88, "highest_NQR_line_MHz": 0.863}, "Se": {"Vzz_1e21_V_per_m2": 0.43, "asymmetry": 0.0}, "F": {"Vzz_1e21_V_per_m2": 0.93, "asymmetry": 0.0}}}, "structure": {"cell": {"a": 4.239, "c": 19.89}, "sites": [["Ba", "4e", 0, 0, 0.1715], ["Mn", "4c", 0, 0.5, 0], ["O", "2a", 0, 0, 0], ["Se", "4e", 0, 0, 0.4073], ["F", "4d", 0, 0.5, 0.25]], "relaxed_in": "r²SCAN", "starting_structure": "a calculated one from the Materials Project"}, "ground_state": {"method": "r²SCAN", "program": "dft", "energy_above_hull_meV_per_atom": 0, "magnetic_order": "antiferromagnetic"}, "notes_on_the_results": {"notes": ["By Löwdin's projections, Mn's d orbitals hold 5.33 electrons, and dxy + dx²−y² − (dxz + dyz)/2 − dz² is −0.01, with z along the axis of Vzz. These counts move charge from anions to cations, so they compare only between sites with like neighbours, and to about 0.03 electron. A positive imbalance makes Vzz more positive, but uneven p orbitals, which aren't counted, often outweigh it.", "The remaining notes are on the crystal's structure and ground state.", "Without a U, the gap in r²SCAN of a compound with moments on an open d shell can be several times too narrow."]}, "run_times": {"this_property": ["r²SCAN single point with electric field gradients (18 atoms, 128 k-points, spin-polarised): 12 s on 16 vCPUs (AMD EPYC).", "r²SCAN single point (18 atoms, 128 k-points, spin-polarised): 31 s on 16 vCPUs (AMD EPYC).", "Together these used 11 vCPU-minutes."]}}